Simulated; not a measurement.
{"formula": "Ba3PS", "space_group": "P2_1/m", "property": "orbital make-up of the electronic states", "method": {"name": "r²SCAN+rVV10, with Löwdin's projections of the states", "program": "our DFT code", "known_error": "In our tests on 61 crystals, our DFT code and VASP agreed within 0.05 eV on a centre and 1 point on a share nine times in ten, but another choice of orbitals often changes a share by 10 to 60% of itself, and typically moves a centre by 0.1 eV, or by 0.3 for an early metal's d and 0.7 for a metal's p."}, "notes": ["Our DFT code projects the states on free atoms' orbitals, made orthogonal by Löwdin's method, and our own script averages over energy, so counts and shares are approximate.", "A shell's centre is the mean energy of the middle 80% of its filled states, over all its element's atoms, and its marks are the means around their 10% and 90% points. Its count includes its share of the bonds, so a formally empty shell has one too.", "Energies are from the valence-band top, and states are counted down to −17 eV. A shell may have gaps between its marks, so its centre is a mean and needn't be a level. Weight in a distant band can pull a mark far out, and the centre too.", "The shares of the highest filled and the lowest empty state are means over any states that are degenerate with them. Those within 0.3 eV can differ, since a flatter band nearby can outweigh that state.", "The rest of the states lies in shells that aren't named, such as most elements' outer s, or in no orbital, as between the atoms. Most metals' empty p shells aren't projected on, so their neighbours' counts and shares take in part of that weight.", "The empty d shell of Ba is projected on for the shares, and not for the counts.", "The d shell of Ba is wide enough to take in part of the neighbours' states, so its weight in the filled states can be too high.", "These states are calculated without spin–orbit coupling, which would split Ba 5p.", "The remaining notes are on the crystal's structure and ground state.", "r²SCAN+rVV10 can choose the wrong magnetic order, or give one to a crystal that really has none."], "caution": "The crystal's structure or ground state is in some doubt; see the notes after the results.", "values": {"filled_shells": {"Ba 5p": {"electrons_per_atom": 6.0, "centre_eV": -13.81, "lower_mark_eV": -14.3, "upper_mark_eV": -13.3}, "P 3p": {"electrons_per_atom": 5.0, "centre_eV": -1.33, "lower_mark_eV": -2.2, "upper_mark_eV": -1.0}, "S 3p": {"electrons_per_atom": 5.4, "centre_eV": -3.2, "lower_mark_eV": -3.5, "upper_mark_eV": -2.8}}, "shares_within_0.3_eV_of_the_valence_band_top_percent": {"Ba 5d": 51, "P 3p": 12, "S 3p": 3, "the rest": 34}, "shares_within_0.3_eV_of_the_conduction_band_bottom_percent": {"Ba 5d": 76, "P 3p": 3, "S 3p": 1, "the rest": 20}, "shares_of_the_highest_filled_state_percent": {"Ba 5d": 49, "P 3p": 7, "S 3p": 6, "the rest": 38}, "shares_of_the_lowest_empty_state_percent": {"Ba 5d": 84, "P 3p": 2, "S 3p": 1, "the rest": 13}}, "structure": {"cell": {"a": 7.764, "b": 4.53, "c": 11.824, "beta": 102.23}, "sites": [["Ba", "2e", 0.0162, 0.25, 0.3371], ["Ba", "2e", 0.2694, 0.25, 0.9914], ["Ba", "2e", 0.4566, 0.25, 0.6602], ["P", "2e", 0.6376, 0.25, 0.1706], ["S", "2e", 0.7655, 0.25, 0.517]], "relaxed_in": "r²SCAN+rVV10", "starting_structure": "a calculated one from the Alexandria database"}, "ground_state": {"method": "r²SCAN+rVV10", "program": "our DFT code", "energy_above_hull_meV_per_atom": 84, "magnetic_order": "antiferromagnetic"}, "notes_on_the_results": {"notes": ["The highest energy at which Ba 5p holds most of the states is −13.40 eV, and the next band begins 1.05 eV above that.", "The remaining notes are on the crystal's structure and ground state.", "Each spin is spread over several atoms or lies between them. The spin density's absolute value adds up to 0.78 μB per formula unit, and the moments within atomic spheres, without their signs, to 0.05. The state that counts as parallel spins has a net moment of 0.99 μB per formula unit.", "In its magnetic order, a distortion strains the crystal by up to 0.2%, which is averaged out in the structure that is given."]}, "run_times": {"this_property": ["Our DFT code, r²SCAN+rVV10 single point with density of states, 2 runs (20 atoms, 48 k-points, 245-point k-mesh for the density of states, spin-polarised): 5.7 to 9.0 min each on 16 vCPUs (Intel Xeon).", "Of these, the runs added for the analysis of the shells (methods run: r²SCAN+rVV10) used 2.4 vCPU-hours.", "A calculation may also rest on runs that weren't added for it."]}}